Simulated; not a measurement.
{"material": "amorphous SiO₂/largely crystalline HfO₂ with an oxide layer of 75% Sr and 25% Nb", "family": "dipole layers between amorphous silica and largely crystalline hafnia", "design": {"dopant": "Nb", "codopant": "Sr", "share": 75}, "added_cations_1e14_per_cm2": {"Nb": 1.81, "Sr": 5.44}, "method": "Learned potentials made this structure. NEP89 quenched the two films, and PET-MAD relaxed them, and then, with every mass set to 25 u, melted the middle of the stack at 5000 K, held it at 3200 K for 4.5 ps, cooled it to 1400 K in 9 ps and then to 100 K, and relaxed it. r²SCAN at 500 eV (PAW, Γ point, dipole correction) then relaxed it for up to 12 steps, towards 0.12 eV/Å. Atoms tagged 0 stayed where the potentials put them, and those tagged 2 moved as one body. The undoped stacks' and crystalline oxides' values were calculated beforehand in the DFT code, with the same PAW files. A threshold shift is the vacuum step of a blank, which is the same stack with a layer of HfO₂, less this stack's.", "check_against_measurements": "This method missed its check: for six elements, differences between mean shifts were 0.32 V off, where 0.25 was allowed and predicting no change gives 0.44. That supports a large change's direction, and not its size. The other quantities are unchecked. No measured shift was compared for Nb. Measured with Sr alone, in other stacks: the most negative of five caps of unknown dose (Kirsch et al., Applied Physics Letters, 2008), whose shifts were 0.25 to 0.6 V in size (Sivasubramani et al., VLSI Symposium 2007).", "limits": "There is no silicon channel, gate metal or fixed charge, and the layer was put at the interface by hand. The potentials have no explicit long-range electrostatics. PET-MAD's energies favour large dipoles more than r²SCAN's do, so it probably exaggerates differences between layers. The slab's free faces can set its gap. The melt's height is fixed by an assumed volume for each oxide, which the added thickness mostly repeats.", "note": "This is one small glass. Its step scatters from glass to glass by 0.6 to 1.2 V, depending on the layer, so only the mean of many is a prediction. A state's shares are as the DFT code divides it among the atoms, and another division would give other shares.", "zero_of_the_shifts": "The blank only adds HfO₂ to HfO₂, which should shift nothing, yet its vacuum step lies 0.26 ± 0.05 V from that of the stack with no layer, for an unknown cause. So the zero of these shifts is unsure by about that much, and those from the blank were mostly more negative than the measured ones.", "threshold_shift_of_all_cells_V": {"mean": -0.974, "standard_error": 0.083, "cells": 128, "mean_from_the_stack_with_no_layer": -0.709}, "r2SCAN": {"vacuum_step_hafnia_less_silica_eV": -0.106, "slab_gap_eV": 3.522, "highest_filled_state_shares": {"O": 0.95, "Si": 0.0, "Hf": 0.04, "Sr": 0.0, "Nb": 0.0}, "lowest_empty_state_shares": {"O": 0.36, "Si": 0.02, "Hf": 0.02, "Sr": 0.02, "Nb": 0.58}, "threshold_shift_V": -0.778, "largest_force_left_eV_per_angstrom": 0.426, "dopants": {"Nb": {"effective_coordination_number": 3.88, "oxygen_bond_angstrom": 1.859, "share_of_its_oxygens_on_Si": 0.38, "share_of_its_oxygens_on_Hf": 0.25}, "Sr": {"effective_coordination_number": 5.23, "oxygen_bond_angstrom": 2.559, "share_of_its_oxygens_on_Si": 0.37, "share_of_its_oxygens_on_Hf": 0.56}}, "Si_O_Si_bridges": 44, "oxygens_on_one_Si": 9, "O_O_bonds": 0}, "structure_from_the_learned_potentials": {"cell_angstrom": [10.5, 10.5, 29.0], "elements": "O Si O O O O Si O O O Si O O Si O O Si Si Si O O Si O O O Si Si O Si O O O Si O O Si Si O O Si O Si O Si O O O O Si Si O O Si O O Si O O Si O O O O O O O Si O O O Si O O O Hf O O O O O Hf O O Hf O O Hf O O O Hf O O O Hf O O O Hf O Hf O O O O O O O O O O O Hf O O Hf Hf Hf O O Hf O O Hf Hf Hf Hf Hf Hf Hf O O O Hf Hf Hf O O O O O O Hf O O Sr O O O O Sr O Nb O Nb O O O Sr Sr Sr O Sr", "tags": "0100100010110011011101001011001101001001100010000001001000010111011011111122122211121122122121122121112221121222221121222221212221111111211112121111111111111111111", "positions_angstrom": [[7.891, 5.193, 6.228], [9.347, 1.764, 10.259], [6.822, 0.282, 7.958], [1.609, 0.13, 7.908], [1.74, 2.075, 10.156], [0.536, 1.276, 5.786], [8.693, 3.921, 6.892], [8.406, 7.182, 7.929], [0.851, 8.755, 11.415], [0.491, 7.145, 7.821], [8.982, 4.684, 9.977], [7.815, 1.742, 9.781], [2.058, 3.404, 5.278], [9.74, 7.282, 8.868], [9.856, 6.071, 9.991], [6.956, 8.796, 9.832], [4.563, 2.6, 8.166], [1.7, 3.645, 16.375], [2.78, 3.41, 10.37], [7.511, 5.086, 10.431], [5.439, 8.671, 7.661], [9.877, 9.32, 11.092], [3.94, 5.146, 5.139], [1.858, 6.798, 5.548], [2.595, 4.854, 9.61], [4.308, 0.776, 5.838], [6.083, 5.686, 10.852], [8.545, 8.765, 11.918], [6.03, 9.64, 8.811], [7.02, 7.79, 5.755], [2.616, 7.081, 12.56], [3.291, 9.497, 11.668], [7.302, 1.797, 8.224], [9.686, 8.746, 9.571], [4.41, 7.724, 5.393], [0.564, 7.515, 6.225], [6.998, 8.533, 11.427], [9.622, 7.086, 5.597], [4.414, 2.258, 5.089], [4.648, 10.359, 11.447], [9.784, 0.507, 11.239], [1.221, 1.483, 8.71], [6.127, 2.892, 8.264], [3.434, 6.524, 5.875], [5.549, 4.463, 11.769], [3.928, 3.719, 7.212], [5.436, 10.142, 5.48], [4.317, 1.161, 7.429], [8.194, 6.815, 6.349], [3.628, 3.622, 5.623], [8.135, 2.38, 6.94], [2.851, 3.524, 11.973], [0.884, 2.815, 6.207], [3.536, 6.479, 7.485], [10.125, 1.41, 8.896], [1.424, 10.497, 6.286], [8.848, 4.271, 8.453], [2.868, 0.084, 5.55], [5.616, 8.594, 6.044], [9.595, 3.338, 10.774], [0.703, 9.109, 5.968], [6.425, 7.042, 11.701], [4.363, 1.244, 12.258], [4.984, 10.387, 9.849], [10.112, 3.799, 6.119], [4.078, 2.72, 9.686], [3.45, 6.206, 9.123], [1.507, 2.741, 7.723], [4.999, 5.99, 9.682], [5.938, 9.566, 12.173], [2.385, 8.118, 11.404], [2.798, 7.489, 9.914], [0.221, 7.29, 14.851], [6.39, 4.375, 16.432], [10.135, 0.578, 22.382], [8.388, 9.962, 22.095], [10.127, 0.756, 20.259], [6.636, 9.64, 23.906], [8.386, 7.238, 21.903], [8.383, 1.988, 21.895], [10.109, 9.869, 18.363], [5.143, 0.946, 18.087], [5.785, 7.0, 15.19], [4.884, 8.492, 23.484], [9.962, 6.038, 20.216], [6.666, 1.09, 20.223], [1.384, 8.494, 23.487], [1.384, 4.715, 22.097], [8.306, 8.71, 18.162], [4.884, 9.963, 22.092], [8.384, 3.239, 23.481], [8.401, 0.801, 18.186], [8.385, 4.713, 22.095], [3.089, 8.451, 19.811], [10.018, 4.832, 18.484], [3.136, 1.947, 23.851], [3.139, 7.198, 23.86], [0.189, 4.235, 16.643], [6.635, 5.827, 22.386], [3.325, 6.003, 20.251], [8.348, 7.488, 19.792], [5.213, 3.661, 18.946], [4.882, 4.715, 22.096], [6.631, 7.199, 23.854], [6.634, 1.947, 23.849], [1.064, 0.73, 18.172], [3.117, 0.742, 20.198], [4.881, 7.239, 21.9], [8.406, 6.119, 18.065], [4.882, 1.988, 21.895], [10.131, 1.946, 23.854], [1.384, 9.964, 22.094], [3.134, 0.578, 22.38], [1.381, 7.241, 21.905], [10.327, 3.244, 19.659], [8.555, 1.975, 19.78], [8.386, 8.491, 23.486], [3.232, 4.695, 18.716], [3.133, 9.64, 23.907], [1.381, 1.991, 21.897], [4.883, 3.239, 23.481], [10.136, 9.638, 23.91], [10.132, 7.196, 23.863], [1.347, 7.431, 19.708], [10.134, 5.829, 22.389], [1.449, 1.97, 19.679], [1.383, 3.242, 23.483], [6.636, 0.576, 22.379], [3.133, 5.83, 22.388], [6.575, 9.941, 18.247], [6.589, 8.64, 20.027], [3.035, 3.254, 20.096], [5.1, 8.613, 17.965], [4.887, 5.461, 15.864], [6.672, 4.92, 18.411], [4.749, 1.923, 19.799], [6.634, 4.388, 23.909], [6.642, 6.033, 20.145], [10.096, 8.574, 20.022], [8.102, 3.528, 18.534], [1.394, 5.672, 18.606], [10.134, 4.387, 23.911], [4.849, 7.528, 19.684], [3.132, 4.388, 23.911], [9.932, 9.692, 16.28], [3.067, 9.941, 17.88], [0.549, 10.042, 13.747], [2.863, 4.913, 16.396], [4.817, 5.995, 17.974], [6.75, 10.026, 16.215], [4.975, 9.146, 14.84], [6.244, 2.479, 13.878], [0.83, 9.008, 15.204], [4.273, 4.367, 14.21], [4.898, 3.172, 12.944], [2.683, 9.282, 15.528], [1.767, 2.935, 14.937], [1.056, 8.441, 17.975], [1.726, 5.454, 13.904], [7.247, 1.974, 16.236], [8.243, 7.823, 15.95], [2.19, 3.011, 17.81], [1.708, 1.383, 12.976]]}, "structure_after_r2SCAN": {"cell_angstrom": [10.5, 10.5, 29.0], "elements": "O Si O O O O Si O O O Si O O Si O O Si Si Si O O Si O O O Si Si O Si O O O Si O O Si Si O O Si O Si O Si O O O O Si Si O O Si O O Si O O Si O O O O O O O Si O O O Si O O O Hf O O O O O Hf O O Hf O O Hf O O O Hf O O O Hf O O O Hf O Hf O O O O O O O O O O O Hf O O Hf Hf Hf O O Hf O O Hf Hf Hf Hf Hf Hf Hf O O O Hf Hf Hf O O O O O O Hf O O Sr O O O O Sr O Nb O Nb O O O Sr Sr Sr O Sr", "tags": "0100100010110011011101001011001101001001100010000001001000010111011011111122122211121122122121122121112221121222221121222221212221111111211112121111111111111111111", "positions_angstrom": [[7.891, 5.193, 6.228], [9.351, 1.75, 10.251], [6.822, 0.282, 7.958], [1.609, 0.13, 7.908], [1.768, 2.013, 10.133], [0.536, 1.276, 5.786], [8.693, 3.921, 6.892], [8.406, 7.182, 7.929], [1.091, 8.851, 11.123], [0.491, 7.145, 7.821], [8.97, 4.664, 9.984], [7.813, 1.758, 9.775], [2.058, 3.404, 5.278], [9.74, 7.282, 8.868], [9.857, 6.03, 9.97], [6.965, 8.782, 9.784], [4.563, 2.6, 8.166], [1.115, 3.222, 15.954], [2.749, 3.377, 10.312], [7.5, 5.014, 10.499], [5.439, 8.671, 7.661], [9.968, 9.276, 11.317], [3.94, 5.146, 5.139], [1.858, 6.798, 5.548], [2.585, 4.804, 9.522], [4.308, 0.776, 5.838], [6.055, 5.627, 10.857], [8.522, 8.592, 11.901], [6.03, 9.64, 8.811], [7.02, 7.79, 5.755], [2.432, 6.926, 12.543], [3.502, 9.186, 11.815], [7.302, 1.797, 8.224], [9.685, 8.661, 9.711], [4.41, 7.724, 5.393], [0.564, 7.515, 6.225], [7.022, 8.486, 11.366], [9.622, 7.086, 5.597], [4.414, 2.258, 5.089], [4.679, 10.218, 11.406], [9.786, 0.51, 11.206], [1.221, 1.483, 8.71], [6.127, 2.892, 8.264], [3.434, 6.524, 5.875], [5.404, 4.549, 11.852], [3.928, 3.719, 7.212], [5.436, 10.142, 5.48], [4.317, 1.161, 7.429], [8.194, 6.815, 6.349], [3.628, 3.622, 5.623], [8.135, 2.38, 6.94], [2.762, 3.495, 11.888], [0.884, 2.815, 6.207], [3.536, 6.479, 7.485], [10.12, 1.449, 8.866], [1.424, 10.497, 6.286], [8.848, 4.271, 8.453], [2.868, 0.084, 5.55], [5.616, 8.594, 6.044], [9.611, 3.331, 10.768], [0.703, 9.109, 5.968], [6.336, 7.036, 11.639], [4.204, 1.091, 12.106], [4.912, 10.313, 9.805], [10.112, 3.799, 6.119], [4.097, 2.712, 9.693], [3.515, 6.115, 9.086], [1.507, 2.741, 7.723], [5.062, 5.837, 9.583], [6.032, 9.586, 12.106], [2.435, 7.975, 11.357], [2.953, 7.389, 9.913], [-0.102, 6.825, 14.317], [5.976, 3.928, 16.059], [9.603, -0.066, 21.929], [7.856, 9.317, 21.642], [9.605, 0.111, 19.787], [6.104, 8.995, 23.454], [7.854, 6.594, 21.45], [7.851, 1.344, 21.443], [9.593, 9.266, 17.92], [4.618, 0.358, 17.617], [5.211, 6.455, 14.784], [4.352, 7.848, 23.032], [9.427, 5.434, 19.788], [6.137, 0.447, 19.752], [0.852, 7.85, 23.035], [0.852, 4.071, 21.645], [7.796, 8.127, 17.696], [4.352, 9.318, 21.64], [7.852, 2.595, 23.029], [7.893, 0.209, 17.71], [7.853, 4.069, 21.643], [2.556, 7.849, 19.359], [9.468, 4.235, 18.1], [2.604, 1.303, 23.399], [2.607, 6.554, 23.407], [-0.401, 3.778, 16.217], [6.103, 5.183, 21.934], [2.783, 5.399, 19.818], [7.817, 6.899, 19.358], [4.658, 3.054, 18.479], [4.35, 4.07, 21.644], [6.099, 6.555, 23.402], [6.102, 1.303, 23.397], [0.536, 0.142, 17.692], [2.592, 0.126, 19.714], [4.349, 6.595, 21.447], [7.868, 5.533, 17.67], [4.35, 1.344, 21.443], [9.599, 1.302, 23.402], [0.852, 9.319, 21.642], [2.602, -0.066, 21.928], [0.849, 6.597, 21.453], [9.791, 2.61, 19.219], [8.033, 1.334, 19.34], [7.854, 7.847, 23.033], [2.696, 4.093, 18.315], [2.601, 8.996, 23.455], [0.849, 1.346, 21.445], [4.351, 2.595, 23.029], [9.604, 8.994, 23.458], [9.6, 6.552, 23.411], [0.823, 6.829, 19.271], [9.602, 5.185, 21.937], [0.914, 1.357, 19.225], [0.851, 2.597, 23.031], [6.104, -0.068, 21.927], [2.601, 5.185, 21.936], [6.039, 9.346, 17.786], [6.066, 8.047, 19.562], [2.495, 2.633, 19.645], [4.56, 8.02, 17.512], [4.392, 4.947, 15.587], [6.16, 4.31, 18.043], [4.221, 1.309, 19.345], [6.102, 3.743, 23.457], [6.109, 5.442, 19.738], [9.576, 7.971, 19.563], [7.562, 2.924, 18.171], [0.852, 5.076, 18.202], [9.602, 3.742, 23.459], [4.318, 6.933, 19.262], [2.6, 3.743, 23.459], [9.413, 9.139, 15.741], [2.539, 9.36, 17.437], [-0.091, 9.532, 13.03], [2.306, 4.458, 15.975], [4.296, 5.421, 17.617], [6.219, 9.425, 15.746], [4.389, 8.567, 14.355], [6.342, 2.243, 13.416], [0.275, 8.573, 14.629], [3.997, 3.508, 14.176], [4.869, 2.921, 12.693], [2.041, 9.167, 14.928], [1.177, 2.553, 14.499], [0.536, 7.856, 17.499], [1.396, 4.979, 13.434], [6.788, 1.405, 15.792], [7.632, 7.237, 15.521], [1.6, 2.492, 17.341], [1.588, 0.903, 12.875]]}, "run_times": ["melt and quench of 2 cells with the learned potential PET-MAD, 64 runs (163 atoms): 3,030 to 8,620 s each on 4 vCPUs (AMD EPYC, Intel Xeon).", "r²SCAN relaxation, 128 runs (163 atoms): 146 to 1,236 s each on 16 vCPUs (AMD EPYC, Intel Xeon).", "HSE06 single point, 4 runs (163 atoms): 432 to 804 s each on 16 vCPUs (AMD EPYC)."]}